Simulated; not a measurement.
{"formula": "K4Mo5O15(SeO3)2·2H2O", "space_group": "C2", "property": "refractive index and optical absorption", "method": {"name": "r²SCAN by independent particles, moved to HSE06's gap, without excitons, local fields, phonons or spin–orbit coupling", "program": "dft", "known_error": "In our tests on 54 crystals with direct gaps over 1.2 eV, it missed the refractive index measured below the gap by 3% on average, while Abbe numbers were about a quarter too high, and absorption near the edge was often only half the measured."}, "notes": ["The onsets share the error of HSE06's gap. In our tests on 35 oxides of early transition metals to which it gave over 4 eV, HSE06's gap was always wider than the measured one, mostly an edge of absorption, by 1.0 eV on average.", "Coordinates of k are in the reciprocal axes of the conventional cell.", "The remaining notes are on the crystal's structure and ground state.", "In a wide-gap oxide of Ti, V, Nb, Ta, Mo or W, the gap in r²SCAN is typically 0 to 15% below the measured edge of absorption, by our tests."], "values": {"refractive_index_at_long_wavelengths": 1.91, "electronic_permittivity": 3.65, "refractive_index_at_589_nm": 1.96, "refractive_index_at_589_nm_by_polarisation": {"at 42° from a": 1.93, "along b": 1.96, "at 24° from c": 2.0}, "birefringence_at_long_wavelengths": 0.07, "birefringence_at_589_nm": 0.073, "abbe_number": 24, "onset_of_direct_absorption_at_1_per_μm_eV": 4.2, "onset_above_band_gap_eV": 0.05, "onset_of_direct_absorption_at_10_per_μm_eV": 4.94, "direct_absorption_at_589_nm_per_μm": 0, "efficiency_of_an_ideal_solar_cell_0.5_μm_thick_by_direct_absorption_percent": 0.0}, "structure": {"cell": {"a": 19.359, "b": 10.112, "c": 11.915, "beta": 108.73}, "sites": [["K", "4c", 0.0097, 0, 0.24], ["K", "4c", 0.1711, 0.1854, 0.7769], ["K", "4c", 0.1795, 0.7874, 0.9202], ["K", "4c", 0.1872, 0.2432, 0.4174], ["Mo", "2a", 0, 0.6666, 0], ["Mo", "2b", 0, 0.3662, 0.5], ["Mo", "4c", 0.1007, 0.1505, 0.0453], ["Mo", "4c", 0.101, 0.8838, 0.5623], ["Mo", "4c", 0.1476, 0.5633, 0.6295], ["Mo", "4c", 0.1492, 0.4665, 0.1103], ["H", "4c", 0.2016, 0.8063, 0.2231], ["H", "4c", 0.1693, 0.7373, 0.3745], ["H", "4c", 0.2036, 0.6109, 0.3424], ["H", "4c", 0.2211, 0.9353, 0.1705], ["Se", "4c", 0.0087, 0.3797, 0.8275], ["Se", "4c", 0.0198, 0.6511, 0.3341], ["O", "2a", 0, 0.0994, 0], ["O", "2b", 0, 0.9274, 0.5], ["O", "4c", 0.0358, 0.7711, 0.919], ["O", "4c", 0.043, 0.2618, 0.4298], ["O", "4c", 0.0565, 0.6966, 0.6308], ["O", "4c", 0.0587, 0.4906, 0.9309], ["O", "4c", 0.0585, 0.2416, 0.8568], ["O", "4c", 0.0595, 0.334, 0.1156], ["O", "4c", 0.061, 0.5409, 0.4445], ["O", "4c", 0.0715, 0.7868, 0.3757], ["O", "4c", 0.0785, 0.424, 0.6357], ["O", "4c", 0.0819, 0.6034, 0.1244], ["O", "4c", 0.1181, 0.9428, 0.7053], ["O", "4c", 0.1296, 0.0927, 0.1888], ["O", "4c", 0.1344, 0.0385, 0.9687], ["O", "4c", 0.1395, 1.0016, 0.4986], ["O", "4c", 0.1678, 0.2953, 0.0565], ["O", "4c", 0.1685, 0.7406, 0.5863], ["O", "4c", 0.1915, 0.5715, 0.779], ["O", "4c", 0.1921, 0.4509, 0.2608], ["O", "4c", 0.2056, 0.4773, 0.5745], ["O", "4c", 0.2122, 0.842, 0.1544], ["O", "4c", 0.209, 0.5573, 0.0617], ["O", "4c", 0.213, 0.7045, 0.3598]], "relaxed_in": "r²SCAN", "starting_structure": "a measured one from the Crystallography Open Database"}, "ground_state": {"method": "r²SCAN", "program": "dft", "energy_above_hull_meV_per_atom": 2, "magnetic_order": "none"}, "notes_on_the_results": {"notes": ["Every transition is moved up by 1.00 eV, which makes the least direct gap 4.15 eV, as in HSE06. That is also its band gap, to within 0.02 eV.", "The transition across r²SCAN's least direct gap, at the zone-boundary point k = (1, 0, 0), is forbidden or nearly so: its Kane energy 2|p|²/m is under 0.01 eV. The first transition at that point whose mean Kane energy is 1 eV or more lies 1.04 eV higher.", "Some polarisation reaches 1 per μm at 4.18 eV, and at 4.56 eV all of them do, a spread of 0.38 eV. The first polarisation lies at 51° from c and the last perpendicular to the bc plane, 37° apart. In between, the strongest absorption falls back to 0.59 per μm, at 4.34 eV.", "Up to 11 eV, the mean ε₂, smoothed by 0.1 eV, has peaks of 5.2 at 5.9 eV, 3.8 at 9.0 eV and 3.5 at 10.1 eV."]}, "run_times": {"this_property": ["HSE06 single point with band energies (76 atoms, 6 k-points, bands at 5 k-points): 94 s on 32 vCPUs (Intel Xeon).", "r²SCAN single point with independent-particle optics (76 atoms, 18 k-points, 562 bands, k·p interpolation between the k-points): 3.2 min on 16 vCPUs (Intel Xeon).", "r²SCAN single point with independent-particle optics (76 atoms, 18 k-points, 1 k-point for the optics, 170 empty bands): 2.6 min on 16 vCPUs (Intel Xeon).", "Together these used 2.4 vCPU-hours."]}}